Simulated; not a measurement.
{"formula": "Mn3Nb(PO4)4", "space_group": "P1", "property": "band gap and magnetic moments under pressure", "method": {"name": "r²SCAN+U (U = 1.7 eV on Mn), from cells of slightly less and more volume with the shape and atoms relaxed, at 0 K", "program": "dft", "known_error": "In our tests of r²SCAN on nine mostly stiff crystals without moments, the gap's dE/d ln V was on average 1.0 eV from the measured one and its dE/dP 7 meV per GPa, though a soft crystal's error per GPa can be many times that, and those tests say nothing of a magnet's slopes."}, "notes": ["The remaining notes are on the crystal's structure and ground state.", "In our tests on oxides, the gap in r²SCAN with a U missed measured ones by 0.5 eV on average, and was about as often too wide as too narrow.", "r²SCAN+U can choose the wrong magnetic order, or give one to a crystal that really has none."], "caution": "Some of these results are doubtful; see the notes after them.", "structure": {"cell": {"a": 4.954, "b": 6.01, "c": 9.939, "alpha": 89.54, "beta": 88.68, "gamma": 89.56}, "sites": [["Mn", "1a", 0, 0, 0], ["Mn", "1a", 0.1394, 0.4854, 0.4407], ["Mn", "1a", 0.503, 0.4877, 0.947], ["Nb", "1a", 0.6326, 0.9805, 0.5071], ["P", "1a", 0.2264, 0.9862, 0.3189], ["P", "1a", 0.4768, 0.9753, 0.8244], ["P", "1a", 0.646, 0.4791, 0.6388], ["P", "1a", 0.9529, 0.4956, 0.1236], ["O", "1a", 0.2454, 0.9928, 0.1717], ["O", "1a", 0.2611, 0.4816, 0.0937], ["O", "1a", 0.3306, 0.176, 0.8851], ["O", "1a", 0.3362, 0.7682, 0.8848], ["O", "1a", 0.3493, 0.4816, 0.6138], ["O", "1a", 0.3779, 0.177, 0.3942], ["O", "1a", 0.3822, 0.79, 0.3907], ["O", "1a", 0.4153, 0.9756, 0.6646], ["O", "1a", 0.7264, 0.4797, 0.7839], ["O", "1a", 0.7779, 0.9769, 0.827], ["O", "1a", 0.7854, 0.2731, 0.5641], ["O", "1a", 0.7871, 0.6825, 0.5614], ["O", "1a", 0.8, 0.3051, 0.0514], ["O", "1a", 0.8178, 0.7048, 0.0668], ["O", "1a", 0.9228, 0.475, 0.2764], ["O", "1a", 0.9339, 0.9815, 0.3764]], "relaxed_in": "r²SCAN+U (U = 1.7 eV on Mn)", "starting_structure": "a calculated one from the Materials Project"}, "values": {"gap_slope_with_pressure_meV_per_GPa": 9.6, "gap_slope_with_log_volume_eV": -0.42, "least_direct_gap_slope_with_log_volume_eV": -0.37, "log_moment_slope_with_log_volume": 0.04, "hydrostatic_bulk_modulus_GPa": 44.0}, "ground_state": {"method": "r²SCAN+U", "program": "dft", "energy_above_hull_meV_per_atom": 69, "band_gap_eV": 0.56, "magnetic_order": "antiferromagnetic"}, "notes_on_the_results": {"notes": ["With 2% less and more volume (steps of 0.02 in ln V), and the shape and atoms relaxed, in the same magnetic order, the pressure changes by +0.90 and −0.86 GPa, which is a bulk modulus of 44.0 GPa. Each 1% of volume changes a by 0.34%, b by 0.31% and c by 0.35%, and the angles too.", "The r²SCAN+U gap changes by +10 meV when squeezed and by −6 meV when stretched, so dE/d ln V is −0.42 eV and dE/dP is 9.6 meV per GPa.", "The least direct gap changes by +10 meV when squeezed and by −5 meV when stretched, so its dE/d ln V is −0.37 eV and its dE/dP is 8.4 meV per GPa. The two sides differ, so that slope is rough.", "The integral of the spin density's size, which is 0.59 μB per atom, changes by −0.07% when squeezed and by +0.08% when stretched, so d ln m/d ln V is 0.04.", "A slope of under 1 eV in the volume is within the method's error, so even its sign is unsure.", "The remaining notes are on the crystal's structure and ground state.", "The crystal's relaxation began in space group Pm with 24 atoms in the primitive cell, and didn't keep that symmetry."]}, "run_times": {"this_property": ["r²SCAN+U relaxation in a fixed cell, 9 runs (48 atoms, 64 k-points, spin-polarised): from 3.2 min (4 steps) to 6.7 min (8 steps) on 16 vCPUs (AMD EPYC), summing to 48 min.", "r²SCAN+U single point with band energies, 3 runs (48 atoms, 64 k-points, bands at 49 k-points, spin-polarised): 2.2 to 2.9 min each on 16 vCPUs (AMD EPYC), summing to 7.5 min.", "Together these used 15 vCPU-hours."]}}